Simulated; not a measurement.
{"series": "A molecule breaks one of a surface atom's bonds (the proton's relay: none; the surface: amorphous SiO₂ with 4.1 F per nm²; the site: 2; the bond: to *O (a back bond); the atom's end groups: F₃; the atom's bonds to the solid: 1; the earlier steps: 1 × HF)", "what_changes": "the etchant", "about": "These values are gathered from the members' own records, and the series may have further members that aren't given here. A pair of members is compared in the methods that have both. The methods disagree on it if two put it in opposite orders, each by more than any stated margin, and it's otherwise too close to tell if one is within that margin. Signs are counted likewise. A percentage is null where the mean size is within the margin. Agreement between methods doesn't show that they're right.", "quantities": [{"quantity": "the barrier from the lowest earlier minimum on the surface to the saddle, in eV", "methods_and_checks": ["Plane-wave PAW DFT on slabs in VASP 6.6.1, with no zero-point terms. A learned potential proposed the structures, r²SCAN+rVV10 converged them, and any other method is a single point on those. Where 17 saddles from the same search were set against experiments, mostly for small molecules on silicon and metals, r²SCAN+rVV10's energy from the gas was off by 0.38 eV on average (70% of their mean size), and too low in 16. Against seven measured activation energies of eliminations from silanes, halodisilanes and germanes in the gas, r²SCAN+rVV10 with zero-point terms was off by 0.18 eV on average (8%), and missed our mark on the changes between like reactions (0.28 eV off, or about 100% of their mean size). On those molecules ωB97M-V (7%) and CCSD(T) (5%) met our marks. The highest step of one atom's removal didn't predict the measured activation energies of eight whole etches of Si and SiO₂, and missed our mark. Three of those, all by halogens or their atoms, had a stage for which no path to a stable product was found, and the other five were off by 0.8 eV on average (about 80%). These checks, and any counts of repeated searches, are from calculations in our DFT code, another code. The quickest 26 of 28 steps that were searched afresh in both codes had the same sort of outcome, though in one a search found only a part of the path. Their r²SCAN+rVV10 barriers and other energies differed by a mean 0.018 eV (under 2%), and by at most 0.05 eV but for two reaction energies (0.13 and 0.28 eV), whose searches probably found different products. The other 2 weren't compared. RPBE has no dispersion term, so can put a state that dispersion binds, as it does a large adsorbed molecule, far too high. The methods' agreement is therefore also counted without it. A value “on a cluster” is a hybrid's on the slab, corrected to the named method on a cluster that is cut from it, and so isn't independent of that hybrid's."], "members": [{"member": "CF₄", "note": "Its own record lists a doubt.", "r²SCAN+rVV10": 2.95, "CCSD(T) on a cluster": 3.37, "HSE06-D3(BJ)": 3.31, "rev-vdW-DF2": 2.98, "RPBE": 3.63, "ωB97M-V on a cluster": 3.2}, {"member": "CHF₃", "note": "Its own record lists a doubt.", "r²SCAN+rVV10": 2.42, "CCSD(T) on a cluster": 2.73, "HSE06-D3(BJ)": 2.67, "rev-vdW-DF2": 2.38, "RPBE": 2.94, "ωB97M-V on a cluster": 2.57}, {"member": "CH₃F", "note": "Its own record lists a doubt.", "r²SCAN+rVV10": 2.18, "CCSD(T) on a cluster": 2.54, "HSE06-D3(BJ)": 2.47, "rev-vdW-DF2": 2.15, "RPBE": 2.68, "ωB97M-V on a cluster": 2.4}, {"member": "COF₂", "note": "Its own record lists a doubt.", "r²SCAN+rVV10": 1.21, "CCSD(T) on a cluster": 1.56, "HSE06-D3(BJ)": 1.44, "rev-vdW-DF2": 1.27, "RPBE": 1.89, "ωB97M-V on a cluster": 1.42}, {"member": "ClF₃", "note": "Its own record lists a doubt.", "r²SCAN+rVV10": 0.43, "CCSD(T) on a cluster": 0.63, "HSE06-D3(BJ)": 0.61, "rev-vdW-DF2": 0.4, "RPBE": 0.73, "ωB97M-V on a cluster": 0.62}, {"member": "FNO", "note": "Its own record lists a doubt.", "r²SCAN+rVV10": 0.31, "CCSD(T) on a cluster": 0.48, "HSE06-D3(BJ)": 0.53, "rev-vdW-DF2": 0.44, "RPBE": 1.19, "ωB97M-V on a cluster": 0.49}, {"member": "HCl", "note": "Its own record lists a doubt.", "r²SCAN+rVV10": 1.27, "CCSD(T) on a cluster": 1.58, "HSE06-D3(BJ)": 1.35, "rev-vdW-DF2": 1.21, "RPBE": 1.47, "ωB97M-V on a cluster": 1.45}, {"member": "HF", "note": "Its own record lists a doubt.", "r²SCAN+rVV10": 0.97, "CCSD(T) on a cluster": 1.23, "HSE06-D3(BJ)": 1.09, "rev-vdW-DF2": 0.94, "RPBE": 1.17, "ωB97M-V on a cluster": 1.12}, {"member": "H₂O", "note": "Its own record lists a doubt.", "r²SCAN+rVV10": 0.95, "CCSD(T) on a cluster": 1.11, "HSE06-D3(BJ)": 0.94, "rev-vdW-DF2": 0.86, "RPBE": 1.02, "ωB97M-V on a cluster": 1.01}, {"member": "NF₃", "note": "Its own record lists a doubt.", "r²SCAN+rVV10": 1.86, "HSE06-D3(BJ)": 2.47, "rev-vdW-DF2": 1.81, "RPBE": 2.29}], "agreement": {"margin": 0.03, "all methods but CCSD(T) on a cluster and RPBE and ωB97M-V on a cluster": {"on_each_member's_sign": {"agree": 10, "disagree": 0}, "on_each_pair's_order": {"agree": 41, "disagree": 2, "too_close_to_tell": 2}}, "all methods": {"on_each_member's_sign": {"agree": 10, "disagree": 0}, "on_each_pair's_order": {"agree": 39, "disagree": 3, "too_close_to_tell": 3}}, "HSE06-D3(BJ) against r²SCAN+rVV10": {"on_each_member's_sign": {"agree": 10, "disagree": 0}, "on_each_pair's_order": {"agree": 42, "disagree": 1, "too_close_to_tell": 2}, "mean_difference": 0.233, "mean_absolute_difference_as_percent_of_the_mean_size": 16.2, "mean_absolute_difference_in_changes_between_members_as_percent_of_their_mean_size": 18.5}, "rev-vdW-DF2 against r²SCAN+rVV10": {"on_each_member's_sign": {"agree": 10, "disagree": 0}, "on_each_pair's_order": {"agree": 42, "disagree": 2, "too_close_to_tell": 1}, "mean_difference": -0.011, "mean_absolute_difference_as_percent_of_the_mean_size": 3.8, "mean_absolute_difference_in_changes_between_members_as_percent_of_their_mean_size": 7.0}, "RPBE against r²SCAN+rVV10": {"on_each_member's_sign": {"agree": 10, "disagree": 0}, "on_each_pair's_order": {"agree": 40, "disagree": 3, "too_close_to_tell": 2}, "mean_difference": 0.446, "mean_absolute_difference_as_percent_of_the_mean_size": 30.7, "mean_absolute_difference_in_changes_between_members_as_percent_of_their_mean_size": 29.6}, "CCSD(T) on a cluster against r²SCAN+rVV10": {"on_each_member's_sign": {"agree": 9, "disagree": 0}, "on_each_pair's_order": {"agree": 34, "disagree": 0, "too_close_to_tell": 2}, "mean_difference": 0.282, "mean_absolute_difference_as_percent_of_the_mean_size": 20.0, "mean_absolute_difference_in_changes_between_members_as_percent_of_their_mean_size": 10.2}, "ωB97M-V on a cluster against r²SCAN+rVV10": {"on_each_member's_sign": {"agree": 9, "disagree": 0}, "on_each_pair's_order": {"agree": 34, "disagree": 0, "too_close_to_tell": 2}, "mean_difference": 0.177, "mean_absolute_difference_as_percent_of_the_mean_size": 12.5, "mean_absolute_difference_in_changes_between_members_as_percent_of_their_mean_size": 5.7}}}, {"quantity": "the largest rise on the whole way from the reactants to the products, any desorption included, in eV", "methods_and_checks": ["Plane-wave PAW DFT on slabs in VASP 6.6.1, with no zero-point terms. A learned potential proposed the structures, r²SCAN+rVV10 converged them, and any other method is a single point on those. Where 17 saddles from the same search were set against experiments, mostly for small molecules on silicon and metals, r²SCAN+rVV10's energy from the gas was off by 0.38 eV on average (70% of their mean size), and too low in 16. Against seven measured activation energies of eliminations from silanes, halodisilanes and germanes in the gas, r²SCAN+rVV10 with zero-point terms was off by 0.18 eV on average (8%), and missed our mark on the changes between like reactions (0.28 eV off, or about 100% of their mean size). On those molecules ωB97M-V (7%) and CCSD(T) (5%) met our marks. The highest step of one atom's removal didn't predict the measured activation energies of eight whole etches of Si and SiO₂, and missed our mark. Three of those, all by halogens or their atoms, had a stage for which no path to a stable product was found, and the other five were off by 0.8 eV on average (about 80%). These checks, and any counts of repeated searches, are from calculations in our DFT code, another code. The quickest 26 of 28 steps that were searched afresh in both codes had the same sort of outcome, though in one a search found only a part of the path. Their r²SCAN+rVV10 barriers and other energies differed by a mean 0.018 eV (under 2%), and by at most 0.05 eV but for two reaction energies (0.13 and 0.28 eV), whose searches probably found different products. The other 2 weren't compared. RPBE has no dispersion term, so can put a state that dispersion binds, as it does a large adsorbed molecule, far too high. The methods' agreement is therefore also counted without it. A value “on a cluster” is a hybrid's on the slab, corrected to the named method on a cluster that is cut from it, and so isn't independent of that hybrid's."], "members": [{"member": "CF₄", "note": "Its own record lists a doubt.", "r²SCAN+rVV10": 2.95, "CCSD(T) on a cluster": 3.37, "HSE06-D3(BJ)": 3.31, "rev-vdW-DF2": 2.98, "RPBE": 3.8, "ωB97M-V on a cluster": 3.2}, {"member": "CHF₃", "note": "Its own record lists a doubt.", "r²SCAN+rVV10": 2.42, "CCSD(T) on a cluster": 2.73, "HSE06-D3(BJ)": 2.67, "rev-vdW-DF2": 2.38, "RPBE": 3.2, "ωB97M-V on a cluster": 2.57}, {"member": "CH₃F", "note": "Its own record lists a doubt.", "r²SCAN+rVV10": 2.18, "CCSD(T) on a cluster": 2.54, "HSE06-D3(BJ)": 2.47, "rev-vdW-DF2": 2.15, "RPBE": 2.88, "ωB97M-V on a cluster": 2.4}, {"member": "COF₂", "note": "Its own record lists a doubt.", "r²SCAN+rVV10": 1.21, "CCSD(T) on a cluster": 1.56, "HSE06-D3(BJ)": 1.44, "rev-vdW-DF2": 1.27, "RPBE": 2.02, "ωB97M-V on a cluster": 1.42}, {"member": "ClF₃", "note": "Its own record lists a doubt.", "r²SCAN+rVV10": 0.43, "CCSD(T) on a cluster": 0.63, "HSE06-D3(BJ)": 0.61, "rev-vdW-DF2": 0.4, "RPBE": 0.99, "ωB97M-V on a cluster": 0.62}, {"member": "FNO", "note": "Its own record lists a doubt.", "r²SCAN+rVV10": 0.31, "CCSD(T) on a cluster": 0.48, "HSE06-D3(BJ)": 0.53, "rev-vdW-DF2": 0.44, "RPBE": 1.19, "ωB97M-V on a cluster": 0.49}, {"member": "HCl", "note": "Its own record lists a doubt.", "r²SCAN+rVV10": 1.27, "CCSD(T) on a cluster": 1.58, "HSE06-D3(BJ)": 1.35, "rev-vdW-DF2": 1.21, "RPBE": 1.47, "ωB97M-V on a cluster": 1.45}, {"member": "HF", "note": "Its own record lists a doubt.", "r²SCAN+rVV10": 0.97, "CCSD(T) on a cluster": 1.23, "HSE06-D3(BJ)": 1.09, "rev-vdW-DF2": 0.94, "RPBE": 1.17, "ωB97M-V on a cluster": 1.12}, {"member": "H₂O", "note": "Its own record lists a doubt.", "r²SCAN+rVV10": 0.95, "CCSD(T) on a cluster": 1.11, "HSE06-D3(BJ)": 0.94, "rev-vdW-DF2": 0.86, "RPBE": 1.07, "ωB97M-V on a cluster": 1.01}, {"member": "NF₃", "note": "Its own record lists a doubt.", "r²SCAN+rVV10": 1.86, "HSE06-D3(BJ)": 2.47, "rev-vdW-DF2": 1.81, "RPBE": 2.41}], "agreement": {"margin": 0.03, "all methods but CCSD(T) on a cluster and RPBE and ωB97M-V on a cluster": {"on_each_member's_sign": {"agree": 10, "disagree": 0}, "on_each_pair's_order": {"agree": 41, "disagree": 2, "too_close_to_tell": 2}}, "all methods": {"on_each_member's_sign": {"agree": 10, "disagree": 0}, "on_each_pair's_order": {"agree": 39, "disagree": 3, "too_close_to_tell": 3}}, "HSE06-D3(BJ) against r²SCAN+rVV10": {"on_each_member's_sign": {"agree": 10, "disagree": 0}, "on_each_pair's_order": {"agree": 42, "disagree": 1, "too_close_to_tell": 2}, "mean_difference": 0.233, "mean_absolute_difference_as_percent_of_the_mean_size": 16.2, "mean_absolute_difference_in_changes_between_members_as_percent_of_their_mean_size": 18.5}, "rev-vdW-DF2 against r²SCAN+rVV10": {"on_each_member's_sign": {"agree": 10, "disagree": 0}, "on_each_pair's_order": {"agree": 42, "disagree": 2, "too_close_to_tell": 1}, "mean_difference": -0.011, "mean_absolute_difference_as_percent_of_the_mean_size": 3.8, "mean_absolute_difference_in_changes_between_members_as_percent_of_their_mean_size": 7.0}, "RPBE against r²SCAN+rVV10": {"on_each_member's_sign": {"agree": 10, "disagree": 0}, "on_each_pair's_order": {"agree": 40, "disagree": 3, "too_close_to_tell": 2}, "mean_difference": 0.565, "mean_absolute_difference_as_percent_of_the_mean_size": 38.8, "mean_absolute_difference_in_changes_between_members_as_percent_of_their_mean_size": 32.8}, "CCSD(T) on a cluster against r²SCAN+rVV10": {"on_each_member's_sign": {"agree": 9, "disagree": 0}, "on_each_pair's_order": {"agree": 34, "disagree": 0, "too_close_to_tell": 2}, "mean_difference": 0.282, "mean_absolute_difference_as_percent_of_the_mean_size": 20.0, "mean_absolute_difference_in_changes_between_members_as_percent_of_their_mean_size": 10.2}, "ωB97M-V on a cluster against r²SCAN+rVV10": {"on_each_member's_sign": {"agree": 9, "disagree": 0}, "on_each_pair's_order": {"agree": 34, "disagree": 0, "too_close_to_tell": 2}, "mean_difference": 0.177, "mean_absolute_difference_as_percent_of_the_mean_size": 12.5, "mean_absolute_difference_in_changes_between_members_as_percent_of_their_mean_size": 5.7}}}, {"quantity": "the saddle's energy from the gas, in eV", "methods_and_checks": ["Plane-wave PAW DFT on slabs in VASP 6.6.1, with no zero-point terms. A learned potential proposed the structures, r²SCAN+rVV10 converged them, and any other method is a single point on those. Where 17 saddles from the same search were set against experiments, mostly for small molecules on silicon and metals, r²SCAN+rVV10's energy from the gas was off by 0.38 eV on average (70% of their mean size), and too low in 16. Against seven measured activation energies of eliminations from silanes, halodisilanes and germanes in the gas, r²SCAN+rVV10 with zero-point terms was off by 0.18 eV on average (8%), and missed our mark on the changes between like reactions (0.28 eV off, or about 100% of their mean size). On those molecules ωB97M-V (7%) and CCSD(T) (5%) met our marks. The highest step of one atom's removal didn't predict the measured activation energies of eight whole etches of Si and SiO₂, and missed our mark. Three of those, all by halogens or their atoms, had a stage for which no path to a stable product was found, and the other five were off by 0.8 eV on average (about 80%). These checks, and any counts of repeated searches, are from calculations in our DFT code, another code. The quickest 26 of 28 steps that were searched afresh in both codes had the same sort of outcome, though in one a search found only a part of the path. Their r²SCAN+rVV10 barriers and other energies differed by a mean 0.018 eV (under 2%), and by at most 0.05 eV but for two reaction energies (0.13 and 0.28 eV), whose searches probably found different products. The other 2 weren't compared. RPBE has no dispersion term, so can put a state that dispersion binds, as it does a large adsorbed molecule, far too high. The methods' agreement is therefore also counted without it. A value “on a cluster” is a hybrid's on the slab, corrected to the named method on a cluster that is cut from it, and so isn't independent of that hybrid's."], "members": [{"member": "CF₄", "note": "Its own record lists a doubt.", "r²SCAN+rVV10": 2.74, "CCSD(T) on a cluster": 3.25, "HSE06-D3(BJ)": 3.21, "rev-vdW-DF2": 2.85, "RPBE": 3.8, "ωB97M-V on a cluster": 3.07}, {"member": "CHF₃", "note": "Its own record lists a doubt.", "r²SCAN+rVV10": 2.11, "CCSD(T) on a cluster": 2.56, "HSE06-D3(BJ)": 2.52, "rev-vdW-DF2": 2.22, "RPBE": 3.2, "ωB97M-V on a cluster": 2.39}, {"member": "CH₃F", "note": "Its own record lists a doubt.", "r²SCAN+rVV10": 1.96, "CCSD(T) on a cluster": 2.39, "HSE06-D3(BJ)": 2.35, "rev-vdW-DF2": 2.02, "RPBE": 2.88, "ωB97M-V on a cluster": 2.23}, {"member": "COF₂", "note": "Its own record lists a doubt.", "r²SCAN+rVV10": 0.93, "CCSD(T) on a cluster": 1.36, "HSE06-D3(BJ)": 1.25, "rev-vdW-DF2": 1.09, "RPBE": 2.02, "ωB97M-V on a cluster": 1.21}, {"member": "ClF₃", "note": "Its own record lists a doubt.", "r²SCAN+rVV10": 0.13, "CCSD(T) on a cluster": 0.45, "HSE06-D3(BJ)": 0.45, "rev-vdW-DF2": 0.22, "RPBE": 0.99, "ωB97M-V on a cluster": 0.43}, {"member": "FNO", "note": "Its own record lists a doubt.", "r²SCAN+rVV10": 0.07, "CCSD(T) on a cluster": 0.31, "HSE06-D3(BJ)": 0.39, "rev-vdW-DF2": 0.28, "RPBE": 1.21, "ωB97M-V on a cluster": 0.32}, {"member": "HCl", "note": "Its own record lists a doubt.", "r²SCAN+rVV10": 1.08, "CCSD(T) on a cluster": 1.42, "HSE06-D3(BJ)": 1.17, "rev-vdW-DF2": 1.05, "RPBE": 1.49, "ωB97M-V on a cluster": 1.26}, {"member": "HF", "note": "Its own record lists a doubt.", "r²SCAN+rVV10": 0.71, "CCSD(T) on a cluster": 1.03, "HSE06-D3(BJ)": 0.88, "rev-vdW-DF2": 0.74, "RPBE": 1.14, "ωB97M-V on a cluster": 0.89}, {"member": "H₂O", "note": "Its own record lists a doubt.", "r²SCAN+rVV10": 0.59, "CCSD(T) on a cluster": 0.84, "HSE06-D3(BJ)": 0.67, "rev-vdW-DF2": 0.59, "RPBE": 1.07, "ωB97M-V on a cluster": 0.71}, {"member": "NF₃", "note": "Its own record lists a doubt.", "r²SCAN+rVV10": 1.66, "HSE06-D3(BJ)": 2.35, "rev-vdW-DF2": 1.67, "RPBE": 2.41}], "agreement": {"margin": 0.03, "all methods but CCSD(T) on a cluster and RPBE and ωB97M-V on a cluster": {"on_each_member's_sign": {"agree": 10, "disagree": 0}, "on_each_pair's_order": {"agree": 42, "disagree": 2, "too_close_to_tell": 1}}, "all methods": {"on_each_member's_sign": {"agree": 10, "disagree": 0}, "on_each_pair's_order": {"agree": 40, "disagree": 4, "too_close_to_tell": 1}}, "HSE06-D3(BJ) against r²SCAN+rVV10": {"on_each_member's_sign": {"agree": 10, "disagree": 0}, "on_each_pair's_order": {"agree": 43, "disagree": 1, "too_close_to_tell": 1}, "mean_difference": 0.326, "mean_absolute_difference_as_percent_of_the_mean_size": 27.2, "mean_absolute_difference_in_changes_between_members_as_percent_of_their_mean_size": 20.0}, "rev-vdW-DF2 against r²SCAN+rVV10": {"on_each_member's_sign": {"agree": 10, "disagree": 0}, "on_each_pair's_order": {"agree": 43, "disagree": 2}, "mean_difference": 0.075, "mean_absolute_difference_as_percent_of_the_mean_size": 6.8, "mean_absolute_difference_in_changes_between_members_as_percent_of_their_mean_size": 8.5}, "RPBE against r²SCAN+rVV10": {"on_each_member's_sign": {"agree": 10, "disagree": 0}, "on_each_pair's_order": {"agree": 41, "disagree": 4}, "mean_difference": 0.823, "mean_absolute_difference_as_percent_of_the_mean_size": 68.7, "mean_absolute_difference_in_changes_between_members_as_percent_of_their_mean_size": 31.9}, "CCSD(T) on a cluster against r²SCAN+rVV10": {"on_each_member's_sign": {"agree": 9, "disagree": 0}, "on_each_pair's_order": {"agree": 36, "disagree": 0}, "mean_difference": 0.366, "mean_absolute_difference_as_percent_of_the_mean_size": 31.9, "mean_absolute_difference_in_changes_between_members_as_percent_of_their_mean_size": 10.2}, "ωB97M-V on a cluster against r²SCAN+rVV10": {"on_each_member's_sign": {"agree": 9, "disagree": 0}, "on_each_pair's_order": {"agree": 36, "disagree": 0}, "mean_difference": 0.243, "mean_absolute_difference_as_percent_of_the_mean_size": 21.2, "mean_absolute_difference_in_changes_between_members_as_percent_of_their_mean_size": 7.2}}}, {"quantity": "the adsorption energy, in eV", "methods_and_checks": ["Plane-wave PAW DFT on slabs in VASP 6.6.1, with no zero-point terms. A learned potential proposed the structures, r²SCAN+rVV10 converged them, and any other method is a single point on those. Where 17 saddles from the same search were set against experiments, mostly for small molecules on silicon and metals, r²SCAN+rVV10's energy from the gas was off by 0.38 eV on average (70% of their mean size), and too low in 16. Against seven measured activation energies of eliminations from silanes, halodisilanes and germanes in the gas, r²SCAN+rVV10 with zero-point terms was off by 0.18 eV on average (8%), and missed our mark on the changes between like reactions (0.28 eV off, or about 100% of their mean size). On those molecules ωB97M-V (7%) and CCSD(T) (5%) met our marks. The highest step of one atom's removal didn't predict the measured activation energies of eight whole etches of Si and SiO₂, and missed our mark. Three of those, all by halogens or their atoms, had a stage for which no path to a stable product was found, and the other five were off by 0.8 eV on average (about 80%). These checks, and any counts of repeated searches, are from calculations in our DFT code, another code. The quickest 26 of 28 steps that were searched afresh in both codes had the same sort of outcome, though in one a search found only a part of the path. Their r²SCAN+rVV10 barriers and other energies differed by a mean 0.018 eV (under 2%), and by at most 0.05 eV but for two reaction energies (0.13 and 0.28 eV), whose searches probably found different products. The other 2 weren't compared. RPBE has no dispersion term, so can put a state that dispersion binds, as it does a large adsorbed molecule, far too high. The methods' agreement is therefore also counted without it. A value “on a cluster” is a hybrid's on the slab, corrected to the named method on a cluster that is cut from it, and so isn't independent of that hybrid's."], "members": [{"member": "CF₄", "note": "Its own record lists a doubt.", "r²SCAN+rVV10": -0.21, "CCSD(T) on a cluster": -0.12, "HSE06-D3(BJ)": -0.11, "rev-vdW-DF2": -0.13, "RPBE": 0.17, "ωB97M-V on a cluster": -0.13}, {"member": "CHF₃", "note": "Its own record lists a doubt.", "r²SCAN+rVV10": -0.31, "CCSD(T) on a cluster": -0.17, "rev-vdW-DF2": -0.16, "RPBE": 0.25, "ωB97M-V on a cluster": -0.18}, {"member": "CH₃F", "note": "Its own record lists a doubt.", "r²SCAN+rVV10": -0.22, "HSE06-D3(BJ)": -0.12, "rev-vdW-DF2": -0.13, "RPBE": 0.21, "ωB97M-V on a cluster": -0.17}, {"member": "COF₂", "note": "Its own record lists a doubt.", "r²SCAN+rVV10": -0.29, "CCSD(T) on a cluster": -0.2, "HSE06-D3(BJ)": -0.19, "rev-vdW-DF2": -0.19, "RPBE": 0.13, "ωB97M-V on a cluster": -0.21}, {"member": "ClF₃", "note": "Its own record lists a doubt.", "r²SCAN+rVV10": -0.29, "CCSD(T) on a cluster": -0.18, "HSE06-D3(BJ)": -0.16, "rev-vdW-DF2": -0.18, "RPBE": 0.26, "ωB97M-V on a cluster": -0.19}, {"member": "FNO", "note": "Its own record lists a doubt.", "r²SCAN+rVV10": -0.23, "CCSD(T) on a cluster": -0.17, "HSE06-D3(BJ)": -0.14, "rev-vdW-DF2": -0.16, "RPBE": 0.02, "ωB97M-V on a cluster": -0.18}, {"member": "HCl", "note": "Its own record lists a doubt.", "r²SCAN+rVV10": -0.19, "CCSD(T) on a cluster": -0.16, "HSE06-D3(BJ)": -0.18, "rev-vdW-DF2": -0.16, "RPBE": 0.02, "ωB97M-V on a cluster": -0.18}, {"member": "HF", "note": "Its own record lists a doubt.", "r²SCAN+rVV10": -0.26, "CCSD(T) on a cluster": -0.2, "HSE06-D3(BJ)": -0.2, "rev-vdW-DF2": -0.2, "RPBE": -0.03, "ωB97M-V on a cluster": -0.23}, {"member": "H₂O", "note": "Its own record lists a doubt.", "CCSD(T) on a cluster": -0.27, "HSE06-D3(BJ)": -0.26, "rev-vdW-DF2": -0.27, "RPBE": 0.05, "ωB97M-V on a cluster": -0.3}, {"member": "NF₃", "note": "Its own record lists a doubt.", "r²SCAN+rVV10": -0.21, "CCSD(T) on a cluster": -0.12, "HSE06-D3(BJ)": -0.12, "rev-vdW-DF2": -0.13, "RPBE": 0.12, "ωB97M-V on a cluster": -0.12}]}, {"quantity": "the reaction energy, in eV", "methods_and_checks": ["Plane-wave PAW DFT on slabs in VASP 6.6.1, with no zero-point terms. A learned potential proposed the structures, r²SCAN+rVV10 converged them, and any other method is a single point on those. Where 17 saddles from the same search were set against experiments, mostly for small molecules on silicon and metals, r²SCAN+rVV10's energy from the gas was off by 0.38 eV on average (70% of their mean size), and too low in 16. Against seven measured activation energies of eliminations from silanes, halodisilanes and germanes in the gas, r²SCAN+rVV10 with zero-point terms was off by 0.18 eV on average (8%), and missed our mark on the changes between like reactions (0.28 eV off, or about 100% of their mean size). On those molecules ωB97M-V (7%) and CCSD(T) (5%) met our marks. The highest step of one atom's removal didn't predict the measured activation energies of eight whole etches of Si and SiO₂, and missed our mark. Three of those, all by halogens or their atoms, had a stage for which no path to a stable product was found, and the other five were off by 0.8 eV on average (about 80%). These checks, and any counts of repeated searches, are from calculations in our DFT code, another code. The quickest 26 of 28 steps that were searched afresh in both codes had the same sort of outcome, though in one a search found only a part of the path. Their r²SCAN+rVV10 barriers and other energies differed by a mean 0.018 eV (under 2%), and by at most 0.05 eV but for two reaction energies (0.13 and 0.28 eV), whose searches probably found different products. The other 2 weren't compared. RPBE has no dispersion term, so can put a state that dispersion binds, as it does a large adsorbed molecule, far too high. The methods' agreement is therefore also counted without it. A value “on a cluster” is a hybrid's on the slab, corrected to the named method on a cluster that is cut from it, and so isn't independent of that hybrid's."], "members": [{"member": "CF₄", "note": "Its own record lists a doubt.", "r²SCAN+rVV10": -0.02, "CCSD(T) on a cluster": 0.07, "HSE06-D3(BJ)": 0.13, "rev-vdW-DF2": -0.02, "RPBE": -0.05, "ωB97M-V on a cluster": 0.09}, {"member": "CHF₃", "note": "Its own record lists a doubt. It's to the lowest product found. The path's own is -0.02 eV in r²SCAN+rVV10. r²SCAN+rVV10 chose that product, and in RPBE the record's other one is lower.", "r²SCAN+rVV10": -0.16, "HSE06-D3(BJ)": -0.01}, {"member": "CH₃F", "note": "Its own record lists a doubt. It's to the lowest product found. The path's own is -0.05 eV in r²SCAN+rVV10.", "r²SCAN+rVV10": -0.27, "HSE06-D3(BJ)": -0.28, "rev-vdW-DF2": -0.33, "RPBE": -0.37}, {"member": "COF₂", "note": "Its own record lists a doubt. It's to the lowest product found. The path's own is -0.28 eV in r²SCAN+rVV10. r²SCAN+rVV10 chose that product, and in RPBE the record's other one is lower.", "r²SCAN+rVV10": -0.41, "HSE06-D3(BJ)": -0.3, "rev-vdW-DF2": -0.38}, {"member": "ClF₃", "note": "Its own record lists a doubt. It's to the lowest product found. The path's own is -0.01 eV in r²SCAN+rVV10.", "r²SCAN+rVV10": -0.69, "HSE06-D3(BJ)": -0.55, "rev-vdW-DF2": -0.65, "RPBE": -0.56}, {"member": "FNO", "note": "Its own record lists a doubt. It's to the lowest product found. The path's own is -0.08 eV in r²SCAN+rVV10.", "r²SCAN+rVV10": -0.17, "rev-vdW-DF2": -0.22, "RPBE": -0.42}, {"member": "HCl", "note": "Its own record lists a doubt.", "r²SCAN+rVV10": 0.29, "CCSD(T) on a cluster": 0.35, "HSE06-D3(BJ)": 0.25, "rev-vdW-DF2": 0.19, "ωB97M-V on a cluster": 0.29}, {"member": "HF", "note": "Its own record lists a doubt.", "r²SCAN+rVV10": -0.26, "CCSD(T) on a cluster": -0.24, "HSE06-D3(BJ)": -0.23, "rev-vdW-DF2": -0.3, "RPBE": -0.63, "ωB97M-V on a cluster": -0.25}, {"member": "H₂O", "note": "Its own record lists a doubt. It's to the lowest product found. The path's own is +0.15 eV in r²SCAN+rVV10.", "r²SCAN+rVV10": 0.09, "HSE06-D3(BJ)": 0.08, "rev-vdW-DF2": 0.02, "RPBE": -0.27}, {"member": "NF₃", "note": "Its own record lists a doubt. It's to the lowest product found. The path's own is -0.16 eV in r²SCAN+rVV10.", "r²SCAN+rVV10": -0.34, "HSE06-D3(BJ)": -0.29, "rev-vdW-DF2": -0.37, "RPBE": -0.51}]}]}